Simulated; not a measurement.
{"formula": "V12MoSn3", "space_group": "Pmmm", "property": "relaxed structure and formation energy", "method": {"name": "r²SCAN", "program": "dft", "known_error": "On magnetic metals in our tests, it missed measured formation enthalpies by 0.08 eV per atom and volumes by 2% on average. Its competing phases and elements may have used any of our builds. Put on one zero, their energies agreed within 0.13 meV per atom in nine of ten, but about one magnetic run in fifty ended in another state."}, "notes": ["A learned potential took the relaxation's first steps, and DFT finished it. No distortion of lower symmetry was looked for, except any that an order of spins or orbitals brings, so the crystal may be unstable against one.", "The values with spin–orbit coupling rest on a further run, with no atom moved and the spins started along c. All the others leave it out.", "The hull is built from a list of measured and predicted phases of these elements, in the same method. Most of those were relaxed by a learned potential and then loosely by DFT, which in a few left the potential's cell as it was.", "In our tests the cohesive energies of 22 transition metals missed by 0.4 eV per atom on average, and a compound carries its elements' errors in proportion.", "The states at the Fermi level are averaged over about 0.1 eV.", "A label such as V1 counts that element's sites, in the structure's order.", "The formation energy is relative to bcc V, bcc Mo and grey Sn.", "Our list of phases has no other structure of this formula, so none was compared.", "r²SCAN puts grey tin, the reference for Sn, about 0.1 eV per atom too far below white tin, the metal (against the real difference in Mehl et al., arXiv:2010.07168). So a metal's formation energy can be about 0.1 eV too high for each Sn atom, as our fit to measured intermetallics also finds, with a wide scatter. That changes its energy above the hull only where elemental Sn is a competing phase."], "caution": "Some of these results are doubtful; see the notes after them.", "values": {"formation_energy_eV_per_atom": -0.088, "energy_above_hull_meV_per_atom": 44, "cohesive_energy_eV_per_atom": 4.55, "band_gap_eV": 0.0, "states_at_fermi_level_per_eV_per_atom": 1.04, "unenhanced_sommerfeld_coefficient_mJ_per_K2_per_mol_of_atoms": 2.44, "density_g_per_cm3": 7.44, "volume_Å3_per_atom": 14.83, "magnetic_order": "antiferromagnetic", "kind_of_order_is_decided_in_this_method": true, "net_moment_μB_per_formula_unit": 0.0, "formation_energy_with_spin_orbit_eV_per_atom": -0.088, "band_gap_with_spin_orbit_eV": 0.0, "states_at_fermi_level_with_spin_orbit_per_eV_per_atom": 1.04, "dimensions_of_bonding": 3, "is_polar": false, "nearest_neighbours_Å": {"V–V": 2.31, "V–Mo": 2.64, "V–Sn": 2.74}, "neighbours": {"V1 and V3": "10 V (2 at 2.31 to 2.55 and 8 at 2.93 to 3.01 Å), 2 Mo at 2.71 to 2.73 Å and 2 Sn at 2.75 to 2.78 Å", "V2 and V4": "10 V (2 at 2.45 to 2.51 and 8 at 3.01 to 3.10 Å) and 4 Sn at 2.74 to 2.76 Å", "V5": "10 V (2 at 2.37 to 2.56 and 8 at 2.93 to 3.10 Å), 1 Mo at 2.64 Å and 3 Sn (2 at 2.77 and 1 at 2.80 Å)", "Mo": "12 V (4 at 2.64, 4 at 2.71 and 4 at 2.73 Å) [distorted icosahedron]", "Sn1 and Sn2": "12 V at 2.74 to 2.80 Å [icosahedron]"}, "lowest_mixture_of_other_formulas": [{"formula": "V3Sn", "space_group": "Pm-3n", "share_of_atoms": 0.75, "formation_energy_eV_per_atom": -0.147, "structure_is_from": "the Materials Project"}, {"formula": "V3Mo2", "space_group": "R-3m", "share_of_atoms": 0.138, "formation_energy_eV_per_atom": -0.121, "structure_is_by_analogy": true}, {"formula": "V14Mo", "space_group": "P-1", "share_of_atoms": 0.113, "formation_energy_eV_per_atom": -0.04, "structure_is_from": "our own calculations"}], "energy_above_that_mixture_meV_per_atom": 44}, "structure": {"cell": {"a": 4.911, "b": 4.929, "c": 9.801}, "sites": [["V", "2i", 0.26, 0, 0], ["V", "2j", 0.2507, 0, 0.5], ["V", "2r", 0, 0.5, 0.1176], ["V", "2r", 0, 0.5, 0.3717], ["V", "4v", 0.5, 0.2592, 0.2408], ["Mo", "1f", 0.5, 0.5, 0], ["Sn", "1h", 0.5, 0.5, 0.5], ["Sn", "2q", 0, 0, 0.2489]], "relaxed_in": "r²SCAN", "before_relaxation": {"source": "a calculated one from the Alexandria database", "space_group": "Pmmm", "cell": {"a": 4.926, "b": 4.948, "c": 9.852}, "sites": [["V", "2i", 0.2599, 0, 0], ["V", "2j", 0.2494, 0, 0.5], ["V", "2r", 0, 0.5, 0.1177], ["V", "2r", 0, 0.5, 0.3719], ["V", "4v", 0.5, 0.2588, 0.2415], ["Mo", "1f", 0.5, 0.5, 0], ["Sn", "1h", 0.5, 0.5, 0.5], ["Sn", "2q", 0, 0, 0.2494]]}}, "notes_on_the_results": {"notes": ["DFT often gives a metal weak moments that the real one lacks, so this one's may not be real.", "In its magnetic order, a distortion strains the crystal by up to 0.3% and shifts atoms by up to 0.02 Å, which is averaged out in the structure that is given."]}, "run_times": {"relaxation_and_ground_state": ["The learned potential PET-OMat, first guess at the structure, which DFT may not use (16 atoms): 10 s on 4 vCPUs (AMD EPYC).", "r²SCAN single point, 4 runs (16 atoms): from 19 s (144 k-points, light settings) to 37 s (48 k-points, spin-polarised) on 4 vCPUs (AMD EPYC), summing to 1.8 min.", "r²SCAN single point, 15 runs: from 14 s (16 atoms, 144 k-points, spin-polarised, light settings) to 3.5 min (16 atoms, 392 k-points, spin-polarised) on 16 vCPUs (AMD EPYC), summing to 8.8 min.", "r²SCAN relaxation, 3 runs (16 atoms): from 15 s (180 k-points, 5 steps) to 4.6 min (392 k-points, spin-polarised, 9 steps) on 16 vCPUs (AMD EPYC), summing to 5.1 min.", "r²SCAN single point with band energies (16 atoms, 392 k-points, bands at 289 k-points, spin-polarised): 3.1 min on 16 vCPUs (AMD EPYC).", "r²SCAN single point with density of states (16 atoms, 72 k-points, 576-point k-mesh for the density of states, spin-polarised): 66 s on 16 vCPUs (AMD EPYC).", "r²SCAN+SOC single point with density of states (16 atoms, 72 k-points, 576-point k-mesh for the density of states): 2.3 min on 16 vCPUs (AMD EPYC).", "Together these used 5.6 vCPU-hours."]}}